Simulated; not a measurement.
{"formula": "CuCoO3", "space_group": "R-3", "property": "surface energy and band edges", "of": {"face": "(1 0 -1 4)", "termination": "O, with 2 O at 0.73 Å beneath it as cut"}, "method": {"name": "r²SCAN+U (U = 2.3 eV on Co) on a slab, with HSE06 for the band edges that are marked so", "program": "dft"}, "notes": ["The cut parts a slightly buckled plane of atoms, and a face that ends in the whole plane can have very different values.", "The cut breaks 17.4 Cu–O (1.94 to 2.04 Å) and 5.8 Co–O (1.91 Å) bonds per nm², for the two new faces together.", "With a U, the d or f electrons at a face may have several states, and no other was sought.", "The slab is bare and stoichiometric. A learned potential (PET-OMat) chose its cut and starting positions, from which r²SCAN+U relaxed it, with its middle held.", "The remaining notes are on the crystal's structure and ground state.", "r²SCAN binds monovalent Cu in oxides too weakly against divalent Cu and the metal, by about 0.1 eV for each Cu atom in our test against measurement. So it makes Cu₂O unstable against CuO and Cu, though the real one is stable.", "r²SCAN+U can choose the wrong magnetic order, or give one to a crystal that really has none."], "caution": "Some of these results are doubtful; see the notes after them.", "values": {"surface_energy_J_per_m2": null, "ionisation_energy_eV": null, "electron_affinity_eV": null}, "structure": {"cell": {"a": 4.849, "c": 13.228}, "sites": [["Cu", "6c", 0, 0, 0.1468], ["Co", "6c", 0, 0, 0.3441], ["O", "18f", 0.0096, 0.3091, 0.253]], "relaxed_in": "r²SCAN+U (U = 2.3 eV on Co)", "starting_structure": "a calculated one from the Open Quantum Materials Database", "slab": {"atoms": 60, "thickness_A": 15.6, "surface_cell": {"a": 4.85, "b": 7.13, "gamma": 90.0}}}, "ground_state": {"method": "r²SCAN+U", "program": "dft", "energy_above_hull_meV_per_atom": 40, "magnetic_order": "antiferromagnetic"}, "notes_on_the_results": {"notes": ["The slab, or the cell that it's set against, may not have kept the crystal's state of spins and orbitals, since the slab has under a quarter of that cell's gap. So its figures are unreliable, and none is given as a value.", "The remaining notes are on the crystal's structure and ground state.", "One compound that might be among its lowest competing phases, Cu₅Co₁₉O₃₂ (structure by analogy, space group R3m, with 56 atoms in its primitive cell), went uncalculated, so the energy above the hull may be too low.", "The crystal has moments on Cu, which has no U, and in our tests on such compounds the gap in r²SCAN+U was typically a third of HSE06's."], "on_the_method": {"known_error": "None applies, since it gives no value."}}, "run_times": {"this_property": ["The learned potential PET-OMat, first guess at the structure, which DFT may not use (10 atoms): 10 s on 4 vCPUs (AMD EPYC).", "The learned potential PET-OMat, screening and relaxations of candidate slabs, 3 runs (at most 96 atoms): from 61 s (1 face) to 4.5 min (14 faces) on 16 vCPUs (AMD EPYC), summing to 6.9 min.", "r²SCAN+U relaxation in a fixed cell, 7 runs (spin-polarised, cell with vacuum): from 22 s (30 atoms, 16 k-points, 4 steps) to 8.2 min (60 atoms, 48 k-points, 4 steps) on 16 vCPUs, summing to 18 min.", "r²SCAN+U single point, 9 runs (spin-polarised): from 30 s (30 atoms, 16 k-points, cell with vacuum) to 9.7 min (40 atoms, 96 k-points, cell with vacuum) on 16 vCPUs, summing to 27 min.", "r²SCAN+U single point, 3 runs (spin-polarised): from 21 s (30 atoms, 16 k-points, cell with vacuum) to 64 s (10 atoms, 360 k-points) on 4 vCPUs (AMD EPYC), summing to 2.3 min.", "r²SCAN+U single point with band energies, 3 runs (spin-polarised, cell with vacuum): from 83 s (50 atoms, 36 k-points, bands at 14 k-points) to 14 min (60 atoms, 96 k-points, bands at 29 k-points) on 16 vCPUs, summing to 19 min.", "r²SCAN+U single point with band energies (10 atoms, 98 k-points, bands at 1 k-point, spin-polarised): 15 s on 4 vCPUs (AMD EPYC).", "HSE06 single point with band energies (10 atoms, 98 k-points, bands at 5 k-points, spin-polarised): 42 s on 16 vCPUs (AMD EPYC).", "HSE06 single point, 3 runs (spin-polarised, cell with vacuum): from 3.3 min (30 atoms, 16 k-points) to 7.9 min (40 atoms, 15 k-points) on 16 vCPUs (AMD EPYC), summing to 17 min.", "Together these used 24 vCPU-hours.", "These runs were for 3 cuts of its faces together."]}}